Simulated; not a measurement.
{"formula": "KCdCrCl6", "space_group": "P-31c", "property": "electric field gradients and quadrupole couplings", "method": {"name": "r²SCAN+U+rVV10 (U = 1 eV on Cr)", "program": "dft", "known_error": "In our tests on 74 crystals, none a known magnet or with a U, 83 quadrupole couplings lay typically 10% from the measured ones, but small ones can be far off, and in four salts with nearly degenerate d orbitals Fe's Mössbauer splittings were mostly 1.6 to 3 times too large."}, "notes": ["The gradients are for atoms at rest. Vzz is the tensor's principal value of largest size. A coupling is the size of eQVzz/h, for the isotope's tabulated quadrupole moment Q (Stone, IAEA, INDC(NDS)-0833, 2021).", "The gradients are those of the magnetic state, whose order, uneven filling of the orbitals or slight distortion can give a site a gradient or an asymmetry that the structure's symmetry forbids. Where it makes a site's atoms differ, the largest is given. An NQR line leaves out the hyperfine field of that order, which would split it.", "The remaining notes are on the crystal's structure and ground state.", "In our tests on five chlorides and bromides, the gap in r²SCAN with a U was up to 1.5 eV too narrow.", "r²SCAN+U+rVV10 can choose the wrong magnetic order, or give one to a crystal that really has none."], "caution": "Some of these results are doubtful; see the notes after them.", "structure": {"cell": {"a": 6.506, "c": 13.22}, "sites": [["K", "2b", 0, 0, 0], ["Cd", "2c", "1/3", "2/3", 0.25], ["Cr", "2d", "2/3", "1/3", 0.25], ["Cl", "12i", 0.0302, 0.3823, 0.645]], "relaxed_in": "r²SCAN+U+rVV10 (U = 1 eV on Cr)", "starting_structure": "a calculated one from the Alexandria database"}, "values": {"sites": {"K": {"Vzz_1e21_V_per_m2": -0.88, "asymmetry": 0.0, "isotope": "39K", "quadrupole_coupling_size_MHz": 1.28, "highest_NQR_line_MHz": 0.642}, "Cd": {"Vzz_1e21_V_per_m2": 2.5, "asymmetry": 0.0}, "Cr": {"Vzz_1e21_V_per_m2": -0.01, "asymmetry": 0.34, "isotope": "53Cr", "quadrupole_coupling_size_MHz": 0.035, "highest_NQR_line_MHz": 0.018}, "Cl": {"Vzz_1e21_V_per_m2": 10.2, "asymmetry": 0.99, "isotope": "35Cl", "quadrupole_coupling_size_MHz": 20.2, "highest_NQR_line_MHz": 11.6}}}, "ground_state": {"method": "r²SCAN+U+rVV10", "program": "dft", "energy_above_hull_meV_per_atom": 26, "magnetic_order": "antiferromagnetic"}, "notes_on_the_results": {"notes": ["By Löwdin's projections, Cl's p orbital along the axis of Vzz holds 1.74 electrons, and the two across it 1.92 each on average. These counts move charge from anions to cations, so they compare only between sites with like neighbours, and to about 0.03 electron. In our tests an imbalance of under 0.2 electron followed the gradient poorly.", "Where the asymmetry is near 1, Vzz's sign and axis say little."]}, "run_times": {"this_property": ["r²SCAN+U+rVV10 single point with electric field gradients (36 atoms, 54 k-points, spin-polarised): 54 s on 16 vCPUs (Intel Xeon).", "r²SCAN+U+rVV10 single point (36 atoms, 54 k-points, spin-polarised): 89 s on 16 vCPUs (Intel Xeon).", "Together these used 38 vCPU-minutes."]}}